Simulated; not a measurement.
{"formula": "Zr3NbO", "space_group": "Pm-3m", "property": "relaxed structure and formation energy", "method": {"name": "r²SCAN", "program": "dft", "known_error": "On compounds other than oxides and halides in our tests, it missed measured formation enthalpies by 0.06 eV per atom and volumes by 1.6% on average. Its competing phases and elements may have used one too. Put on one zero, their energies agreed within 0.13 meV per atom in nine of ten, but about one magnetic run in fifty ended in another state."}, "notes": ["A learned potential took the relaxation's first steps, and DFT finished it. No distortion of lower symmetry was looked for, except any that an order of spins or orbitals brings, so the crystal may be unstable against one.", "The hull is built from a list of measured and predicted phases of these elements, in the same method. Most of those were relaxed by a learned potential and then loosely by DFT, which in a few left the potential's cell as it was.", "In our tests the cohesive energies of 22 transition metals missed by 0.4 eV per atom on average, and a compound carries its elements' errors in proportion.", "The states at the Fermi level are averaged over about 0.1 eV.", "The formation energy is relative to ω-Zr (lower in r²SCAN than its usual form), bcc Nb and O₂ molecules.", "Our list of phases has no other structure of this formula, so none was compared."], "structure": {"cell": {"a": 4.487}, "sites": [["Zr", "3c", 0, 0.5, 0.5], ["Nb", "1a", 0, 0, 0], ["O", "1b", 0.5, 0.5, 0.5]], "relaxed_in": "r²SCAN", "before_relaxation": {"source": "a calculated one from the Alexandria database", "space_group": "Pm-3m", "cell": {"a": 4.507}, "sites": [["Zr", "3c", 0, 0.5, 0.5], ["Nb", "1a", 0, 0, 0], ["O", "1b", 0.5, 0.5, 0.5]]}}, "values": {"formation_energy_eV_per_atom": -1.121, "energy_above_hull_meV_per_atom": 96, "cohesive_energy_eV_per_atom": 6.39, "band_gap_eV": 0.0, "states_at_fermi_level_per_eV_per_atom": 0.54, "unenhanced_sommerfeld_coefficient_mJ_per_K2_per_mol_of_atoms": 1.28, "density_g_per_cm3": 7.03, "volume_Å3_per_atom": 18.07, "magnetic_order": "none", "dimensions_of_bonding": 3, "is_polar": false, "nearest_neighbours_Å": {"Zr–O": 2.24, "Zr–Nb": 3.17}, "neighbours": {"Zr": "2 O at 2.24 Å (180° apart), 8 Zr at 3.17 Å and 4 Nb at 3.17 Å", "Nb": "12 Zr at 3.17 Å [cuboctahedron]", "O": "6 Zr at 2.24 Å [OZr₆ octahedron]"}, "lowest_mixture_of_other_formulas": [{"formula": "Zr9Nb4O3", "space_group": "P6_3/mmc", "share_of_atoms": 0.8, "formation_energy_eV_per_atom": -1.142, "structure_is_by_analogy": true}, {"formula": "Zr3O", "space_group": "R-3c", "share_of_atoms": 0.2, "formation_energy_eV_per_atom": -1.52, "structure_is_from": "the Materials Project"}], "energy_above_that_mixture_meV_per_atom": 96}, "notes_on_the_results": {"notes": ["No lower state came from starting with parallel or opposed spins."]}, "run_times": {"relaxation_and_ground_state": ["The learned potential PET-MAD, first guess at the structure, which DFT may not use (5 atoms): 13 s on 4 vCPUs (AMD EPYC).", "r²SCAN single point, 10 runs: from 3 s (5 atoms, 500 k-points, light settings) to 11 s (10 atoms, 216 k-points, spin-polarised, light settings) on 4 vCPUs, summing to 69 s.", "r²SCAN relaxation (5 atoms, 500 k-points, 4 steps): 6 s on 4 vCPUs (Intel Xeon 6975P-C).", "r²SCAN single point with band energies (5 atoms, 500 k-points, bands at 118 k-points): 5 s on 4 vCPUs (AMD EPYC 9R45).", "Together these used 6.2 vCPU-minutes."]}}